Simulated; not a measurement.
{"formula": "Ca6AlCr3Si6O24", "space_group": "C2/c", "property": "relaxed structure and formation energy", "method": {"name": "r²SCAN+U (U = 1 eV on Cr)", "program": "dft", "known_error": "On oxides and halides with a U in our tests, it missed measured formation enthalpies by 0.03 eV per atom and volumes by 1% on average. Its competing phases and elements may have used any of our builds. Put on one zero, their energies agreed within 0.13 meV per atom in nine of ten, but about one magnetic run in fifty ended in another state."}, "notes": ["A learned potential took the relaxation's first steps, and DFT finished it. No distortion of lower symmetry was looked for, except any that an order of spins or orbitals brings, so the crystal may be unstable against one.", "The hull is built from a list of measured and predicted phases of these elements, in the same method. Most of those were relaxed by a learned potential and then loosely by DFT, which in a few left the potential's cell as it was.", "The energies of the metals with a U, and of O₂, F₂ and Cl₂, each have a shift that is fitted to measured formation enthalpies.", "A label such as Ca1 counts that element's sites, in the structure's order.", "Our list of phases has no other structure of this formula, so none was compared.", "The relaxed crystal is itself among the listed phases, one from the Materials Project.", "In our tests on oxides, the gap in r²SCAN with a U missed measured ones by 0.5 eV on average, and was about as often too wide as too narrow.", "r²SCAN+U can choose the wrong magnetic order, or give one to a crystal that really has none."], "values": {"formation_energy_eV_per_atom": -3.211, "energy_above_hull_meV_per_atom": 1, "band_gap_eV": 3.75, "gap_is_direct": true, "least_direct_gap_eV": 3.75, "density_g_per_cm3": 3.78, "volume_Å3_per_atom": 10.71, "magnetic_order": "ferrimagnetic", "kind_of_order_is_decided_in_this_method": true, "net_moment_μB_per_formula_unit": 3.0, "dimensions_of_bonding": 3, "is_polar": false, "nearest_neighbours_Å": {"Si–O": 1.64, "Al–O": 1.93, "Cr–O": 1.99, "Ca–O": 2.34}, "neighbours": {"Ca1, Ca2, Ca3 and Ca4": "8 O at 2.34 to 2.51 Å", "Al": "6 O (4 at 1.93 and 2 at 1.94 Å) [AlO₆ octahedron]", "Cr1, Cr2 and Cr3": "6 O at 1.99 to 2.00 Å [CrO₆ octahedron]", "Si1, Si2, Si3 and Si4": "4 O at 1.64 to 1.65 Å [SiO₄ tetrahedron, angles 102 to 114°]", "O1, O2, O3, O4, O5, O7, O8, O9 and O11": "1 Si at 1.64 to 1.65 Å, 1 Cr at 1.99 to 2.00 Å (Si–O–Cr 133 to 135°) and 2 Ca at 2.34 to 2.51 Å", "O6, O10 and O12": "1 Si at 1.65 Å, 1 Al at 1.93 to 1.94 Å (Si–O–Al 135 to 136°) and 2 Ca at 2.34 to 2.51 Å"}, "shortest_distances_of_other_pairs_Å": {"Ca–Si": 2.97, "Al–Si": 3.31, "Ca–Cr": 3.33, "Cr–Si": 3.34, "Ca–Al": 3.34, "Si–Si": 3.63, "Ca–Ca": 3.65}, "lowest_mixture_of_other_formulas": [{"formula": "Ca3Cr2Si3O12", "space_group": "Ia-3d", "share_of_atoms": 0.75, "formation_energy_eV_per_atom": -3.149, "structure_is_from": "the Materials Project"}, {"formula": "Ca3Al2Si3O12", "space_group": "Ia-3d", "share_of_atoms": 0.25, "formation_energy_eV_per_atom": -3.401, "structure_is_from": "the Materials Project"}], "energy_above_that_mixture_meV_per_atom": 1}, "structure": {"cell": {"a": 16.889, "b": 11.967, "c": 11.966, "beta": 134.87}, "sites": [["Ca", "4e", 0, 0.1235, 0.25], ["Ca", "4e", 0, 0.624, 0.25], ["Ca", "8f", 0.1237, 0.25, 0.624], ["Ca", "8f", 0.2498, 0.0006, 0.1261], ["Al", "4c", 0.25, 0.25, 0], ["Cr", "4a", 0, 0, 0], ["Cr", "4b", 0, 0.5, 0], ["Cr", "4d", 0.25, 0.25, 0.5], ["Si", "4e", 0, 0.3742, 0.25], ["Si", "4e", 0, 0.8719, 0.25], ["Si", "8f", 0.127, 0.2498, 0.1248], ["Si", "8f", 0.2504, 0.4974, 0.1234], ["O", "8f", 0.0401, 0.3454, 0.991], ["O", "8f", 0.0412, 0.1543, 0.0881], ["O", "8f", 0.0472, 0.0414, 0.8928], ["O", "8f", 0.0489, 0.4603, 0.2033], ["O", "8f", 0.0952, 0.2884, 0.3936], ["O", "8f", 0.0987, 0.2134, 0.8043], ["O", "8f", 0.1542, 0.0492, 0.6943], ["O", "8f", 0.1547, 0.4533, 0.6135], ["O", "8f", 0.2023, 0.0942, 0.4147], ["O", "8f", 0.2052, 0.4001, 0.9924], ["O", "8f", 0.2116, 0.2972, 0.3062], ["O", "8f", 0.2135, 0.2046, 0.1139]], "relaxed_in": "r²SCAN+U (U = 1 eV on Cr)", "before_relaxation": {"source": "a calculated one from the Materials Project", "space_group": "C2/c", "cell": {"a": 17.085, "b": 12.108, "c": 12.107, "beta": 134.86}, "sites": [["Ca", "4e", 0, 0.1246, 0.25], ["Ca", "4e", 0, 0.625, 0.25], ["Ca", "8f", 0.1248, 0.25, 0.625], ["Ca", "8f", 0.25, 0.0002, 0.1252], ["Al", "4c", 0.25, 0.25, 0], ["Cr", "4a", 0, 0, 0], ["Cr", "4b", 0, 0.5, 0], ["Cr", "4d", 0.25, 0.25, 0.5], ["Si", "4e", 0, 0.3747, 0.25], ["Si", "4e", 0, 0.8731, 0.25], ["Si", "8f", 0.1261, 0.2497, 0.1244], ["Si", "8f", 0.2499, 0.4979, 0.1238], ["O", "8f", 0.0391, 0.3447, 0.9906], ["O", "8f", 0.0397, 0.1552, 0.0872], ["O", "8f", 0.0476, 0.04, 0.8923], ["O", "8f", 0.0484, 0.4612, 0.2035], ["O", "8f", 0.0947, 0.2889, 0.393], ["O", "8f", 0.0985, 0.2123, 0.8033], ["O", "8f", 0.1552, 0.0484, 0.6944], ["O", "8f", 0.1552, 0.4523, 0.6156], ["O", "8f", 0.2022, 0.0941, 0.4136], ["O", "8f", 0.2044, 0.4008, 0.9924], ["O", "8f", 0.2111, 0.2976, 0.3051], ["O", "8f", 0.2123, 0.2043, 0.113]]}}, "notes_on_the_results": {"notes": ["The lowest orders that were compared lie within 1 meV per magnetic atom of each other, so in this method the crystal would order only below about 10 K, if at all, unless other pairs of spins couple more strongly.", "Through its 8 O, Ca1 shares edges with 4 Ca, 4 Cr and 2 Si, and corners with 4 Si. Through its 8 O, Ca2 shares edges with 4 Ca, 2 Al, 2 Cr and 2 Si, and corners with 4 Si. Through their 8 O, Ca3 and Ca4 each share edges with 4 Ca, 1 Al, 3 Cr and 2 Si, and corners with 4 Si. Through its 6 O, Al shares edges with 6 Ca, and corners with 6 Si. Through its 6 O, each Cr shares edges with 6 Ca, and corners with 6 Si. Through its 4 O, Si1 shares edges with 2 Ca, and corners with 4 Ca and 4 Cr. Through its 4 O, Si2 shares edges with 2 Ca, and corners with 4 Ca, 2 Al and 2 Cr. Through their 4 O, Si3 and Si4 each share edges with 2 Ca, and corners with 4 Ca, 1 Al and 3 Cr.", "The formation energy is relative to fcc Ca, fcc Al, Cr's fitted energy, diamond Si and O₂'s fitted energy.", "Occupations of the d shells' natural orbitals, out of 1 for each spin, with U = 1 eV on Cr: Cr1, majority 0.98 × 3, 0.29 × 2 and minority 0.23 × 2, 0.09 × 2, 0.08; Cr2, majority 0.98 × 3, 0.29 × 2 and minority 0.23 × 2, 0.09 × 2, 0.08; Cr3, majority 0.98 × 3, 0.29, 0.28 and minority 0.23 × 2, 0.09 × 2, 0.08.", "The band gap is direct, at the zone-boundary point k = (1, 0, 0). Both edges of the gap belong to the majority spin. Here k is in the reciprocal axes of the conventional cell."]}, "run_times": {"relaxation_and_ground_state": ["The learned potential PET-OMat, first guess at the structure, which DFT may not use (80 atoms): 19 s on 4 vCPUs (Intel Xeon).", "r²SCAN+U single point, 43 runs: from 19 s (80 atoms, 16 k-points, light settings) to 3.6 min (160 atoms, 30 k-points, spin-polarised) on 16 vCPUs, summing to 34 min.", "r²SCAN+U relaxation (80 atoms, 16 k-points, spin-polarised, 5 steps): 53 s on 16 vCPUs (Intel Xeon).", "r²SCAN+U single point with band energies, 2 runs (80 atoms, 60 k-points, spin-polarised): 71 s (bands at 7 k-points) and 1.9 min (bands at 25 k-points) on 16 vCPUs.", "Together these used 10 vCPU-hours."]}}